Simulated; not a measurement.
{"material": "amorphous SiO₂/largely crystalline HfO₂ with an oxide layer of 75% Ti and 25% Eu", "family": "dipole layers between amorphous silica and largely crystalline hafnia", "design": {"dopant": "Eu", "codopant": "Ti", "share": 75}, "added_cations_1e14_per_cm2": {"Eu": 1.81, "Ti": 5.44}, "method": "Learned potentials made this structure. NEP89 quenched the two films, and PET-MAD relaxed them, and then, with every mass set to 25 u, melted the middle of the stack at 5000 K, held it at 3200 K for 4.5 ps, cooled it to 1400 K in 9 ps and then to 100 K, and relaxed it. r²SCAN in VASP at 420 eV (PAW, Γ point, dipole correction) then relaxed it for up to 12 steps, towards 0.12 eV/Å. Atoms tagged 0 stayed where the potentials put them, and those tagged 2 moved as one body. A threshold shift is the vacuum step of a blank, which is the same stack with a layer of HfO₂, less this stack's. The learned potential is poor for open 4f shells, so it melted Y in place of Eu, and only the DFT relaxation tells the two apart. There Eu is trivalent, with its 4f electrons held in the core, so their levels are left out of the gap. Our DFT code has no PAW file of Eu, Gd or Yb with 4f in the core, so VASP calculated these cells. The undoped ones are our DFT code's.", "check_against_measurements": "This method missed its check: for six elements, differences between mean shifts were 0.32 V off, where 0.25 was allowed and predicting no change gives 0.44. That supports a large change's direction, and not its size. The other quantities are unchecked. No measured shift was compared for Eu. Measured with Ti alone, in other stacks: about +0.25 V for 1 nm of its oxide (Maeng et al., Applied Physics Letters 96, 082905, 2010).", "limits": "There is no silicon channel, gate metal or fixed charge, and the layer was put at the interface by hand. The potentials have no explicit long-range electrostatics. PET-MAD's energies favour large dipoles more than r²SCAN's do, so it probably exaggerates differences between layers. The slab's free faces can set its gap. The melt's height is fixed by an assumed volume for each oxide, which the added thickness mostly repeats.", "note": "This is one small glass. Its step scatters from glass to glass by 0.6 to 1.2 V, depending on the layer, so only the mean of many is a prediction. A state's shares are of its weight inside VASP's PAW spheres, and another division would give other shares.", "zero_of_the_shifts": "The blank only adds HfO₂ to HfO₂, which should shift nothing, yet its vacuum step lies 0.26 ± 0.05 V from that of the stack with no layer, for an unknown cause. So the zero of these shifts is unsure by about that much, and those from the blank were mostly more negative than the measured ones. This layer's mean shift is negative from the blank and positive from the stack with no layer, so the calculation doesn't show which way it moves a threshold.", "threshold_shift_of_all_cells_V": {"mean": -0.197, "standard_error": 0.057, "cells": 125, "mean_from_the_stack_with_no_layer": 0.061}, "r2SCAN": {"vacuum_step_hafnia_less_silica_eV": -0.849, "slab_gap_eV": 3.124, "highest_filled_state_shares": {"Si": 0.0, "O": 0.91, "Hf": 0.03, "Ti": 0.01, "Eu": 0.04}, "lowest_empty_state_shares": {"Si": 0.0, "O": 0.08, "Hf": 0.05, "Ti": 0.87, "Eu": 0.0}, "threshold_shift_V": -0.752, "largest_force_left_eV_per_angstrom": 0.17, "dopants": {"Eu": {"effective_coordination_number": 5.95, "oxygen_bond_angstrom": 2.355, "share_of_its_oxygens_on_Si": 0.5, "share_of_its_oxygens_on_Hf": 0.57}, "Ti": {"effective_coordination_number": 4.58, "oxygen_bond_angstrom": 1.905, "share_of_its_oxygens_on_Si": 0.42, "share_of_its_oxygens_on_Hf": 0.54}}, "Si_O_Si_bridges": 38, "oxygens_on_one_Si": 19, "O_O_bonds": 0}, "structure_from_the_learned_potentials": {"cell_angstrom": [10.5, 10.5, 29.0], "elements": "Si Si Si Si O Si O O O O O O O O Si O Si O O O O Si Si O Si O Si Si O Si O Si O O Si O O Si Si O Si O O O Si O Si O O O O O O O O Si O O O Si O O O O O O Si O O O Si O O O O Hf Hf Hf O O Hf O Hf O Hf O O Hf O O Hf Hf O O Hf Hf O O Hf Hf O O O O Hf O O Hf O Hf O O Hf O O O O O O O Hf O O O O Hf Hf O O O O O Hf Hf O O O O O O O O Hf Hf O O O Ti Ti O Eu Ti O O Ti O O Eu O O Ti O O O O O Ti", "tags": "10110101010010101001100110010000001010010001110011011111001011010101111012222222211112211112212111111122111221212121221211121121221112221212222211111111111111111111111", "positions_angstrom": [[3.25, 8.991, 15.46], [0.029, 0.477, 6.247], [1.821, 2.25, 16.191], [1.566, 1.308, 10.061], [0.359, 4.674, 5.608], [8.009, 1.458, 10.248], [9.82, 3.483, 7.63], [6.493, 1.323, 9.713], [0.684, 6.24, 7.818], [5.636, 1.128, 12.236], [0.181, 1.954, 5.596], [3.672, 9.9, 7.899], [10.488, 7.739, 9.83], [10.15, 7.222, 5.619], [4.307, 3.977, 9.504], [7.643, 7.976, 5.697], [10.339, 6.205, 9.2], [6.54, 6.491, 7.495], [8.519, 3.264, 5.327], [4.447, 10.368, 10.282], [6.33, 2.533, 14.442], [5.299, 6.483, 8.507], [2.772, 0.63, 7.298], [0.736, 1.043, 16.483], [5.216, 1.241, 10.698], [7.267, 3.893, 7.549], [9.726, 9.904, 8.768], [1.609, 4.235, 10.836], [4.418, 3.445, 7.998], [9.18, 8.419, 6.124], [9.658, 9.838, 5.448], [4.358, 3.107, 6.428], [4.987, 6.878, 5.416], [2.139, 1.494, 8.526], [6.325, 6.293, 13.883], [1.559, 10.446, 6.456], [0.901, 8.777, 12.069], [0.732, 6.16, 6.188], [6.57, 6.749, 5.907], [5.098, 7.971, 9.181], [3.713, 6.039, 6.079], [9.44, 8.628, 7.742], [3.912, 6.239, 7.683], [4.452, 2.674, 10.471], [3.991, 9.157, 9.323], [8.844, 2.172, 14.34], [8.556, 4.02, 8.504], [9.779, 0.637, 7.692], [1.781, 8.74, 16.12], [2.151, 4.405, 12.348], [2.232, 6.563, 5.686], [0.949, 2.753, 10.441], [5.354, 5.254, 9.592], [8.151, 1.484, 11.843], [8.508, 2.92, 9.7], [7.061, 9.134, 14.623], [7.074, 5.351, 5.256], [8.817, 5.601, 8.827], [7.446, 5.156, 13.529], [9.993, 3.36, 6.019], [0.449, 5.286, 10.382], [2.219, 0.835, 11.45], [3.708, 4.437, 5.731], [0.664, 10.179, 9.701], [3.584, 1.677, 6.339], [6.22, 8.414, 18.735], [7.146, 3.866, 5.925], [2.829, 4.531, 9.812], [2.626, 8.48, 9.939], [8.646, 10.485, 9.799], [1.14, 8.686, 10.541], [5.812, 2.971, 5.694], [0.962, 2.745, 19.416], [0.65, 6.639, 23.691], [7.654, 6.639, 23.684], [4.153, 0.02, 22.213], [5.902, 2.684, 23.314], [7.653, 0.022, 22.215], [5.903, 4.155, 21.921], [9.405, 6.684, 21.728], [9.402, 2.684, 23.32], [4.17, 9.904, 16.419], [4.347, 9.35, 18.53], [7.542, 2.905, 19.874], [0.648, 9.532, 17.697], [5.904, 6.683, 21.728], [9.403, 4.155, 21.93], [4.094, 4.004, 18.291], [5.677, 5.438, 18.01], [4.14, 5.389, 20.056], [7.7, 9.646, 17.88], [7.653, 5.27, 22.211], [7.649, 3.832, 23.741], [0.647, 5.577, 20.079], [0.653, 5.272, 22.216], [7.639, 4.249, 18.314], [4.069, 2.716, 19.771], [0.857, 7.856, 18.898], [0.479, 4.268, 18.196], [2.402, 1.347, 19.63], [2.434, 10.233, 18.378], [9.31, 3.028, 18.198], [2.399, 1.435, 21.731], [2.402, 9.408, 21.93], [9.427, 1.572, 19.625], [0.641, 0.337, 20.157], [9.826, 9.357, 16.053], [0.651, 0.022, 22.217], [5.904, 1.432, 21.731], [5.692, 6.756, 19.649], [2.399, 6.686, 21.733], [6.209, 6.217, 15.509], [4.153, 5.271, 22.212], [2.514, 1.996, 14.699], [4.154, 6.637, 23.686], [8.792, 8.186, 18.874], [9.402, 9.406, 21.925], [4.154, 3.83, 23.739], [5.872, 0.29, 18.084], [5.904, 9.404, 21.924], [5.964, 1.651, 19.64], [7.648, 0.33, 20.005], [7.585, 5.75, 19.956], [0.652, 1.39, 23.691], [7.846, 0.818, 16.408], [2.46, 6.735, 19.54], [2.402, 2.684, 23.317], [9.505, 0.136, 18.248], [7.651, 9.081, 23.741], [0.65, 9.082, 23.742], [2.38, 5.115, 18.228], [9.391, 5.589, 18.155], [3.03, 5.489, 13.864], [2.401, 7.934, 23.318], [4.153, 9.079, 23.74], [0.653, 3.832, 23.744], [5.87, 2.901, 17.862], [7.653, 1.389, 23.69], [3.82, 7.382, 17.833], [4.152, 1.388, 23.686], [2.403, 4.157, 21.928], [9.402, 1.435, 21.734], [5.903, 7.933, 23.314], [9.402, 7.933, 23.314], [1.013, 3.638, 16.356], [0.427, 0.378, 13.885], [6.862, 7.842, 13.637], [9.547, 6.787, 19.572], [2.034, 0.731, 13.387], [3.089, 2.312, 17.301], [0.522, 8.55, 14.19], [9.4, 0.656, 15.487], [4.254, 0.24, 20.101], [4.009, 8.03, 20.123], [4.665, 6.389, 16.394], [1.592, 6.697, 14.04], [7.846, 4.144, 16.298], [5.464, 1.276, 16.137], [3.975, 7.586, 15.134], [7.129, 8.741, 16.176], [7.135, 1.134, 13.357], [4.876, 5.954, 13.199], [5.99, 10.363, 14.414], [3.736, 4.955, 15.802], [8.344, 10.046, 14.037], [2.844, 9.705, 14.029], [7.78, 3.686, 14.642]]}, "structure_after_r2SCAN": {"cell_angstrom": [10.5, 10.5, 29.0], "elements": "Si Si Si Si O Si O O O O O O O O Si O Si O O O O Si Si O Si O Si Si O Si O Si O O Si O O Si Si O Si O O O Si O Si O O O O O O O O Si O O O Si O O O O O O Si O O O Si O O O O Hf Hf Hf O O Hf O Hf O Hf O O Hf O O Hf Hf O O Hf Hf O O Hf Hf O O O O Hf O O Hf O Hf O O Hf O O O O O O O Hf O O O O Hf Hf O O O O O Hf Hf O O O O O O O O Hf Hf O O O Ti Ti O Eu Ti O O Ti O O Eu O O Ti O O O O O Ti", "tags": "10110101010010101001100110010000001010010001110011011111001011010101111012222222211112211112212111111122111221212121221211121121221112221212222211111111111111111111111", "positions_angstrom": [[2.84, 8.49, 15.324], [0.029, 0.477, 6.247], [1.638, 1.821, 16.009], [1.522, 1.25, 10.022], [0.359, 4.674, 5.608], [7.998, 1.446, 10.237], [9.82, 3.483, 7.63], [6.502, 1.269, 9.651], [0.684, 6.24, 7.818], [5.639, 0.992, 12.151], [0.181, 1.954, 5.596], [3.672, 9.9, 7.899], [10.501, 7.689, 9.865], [10.15, 7.222, 5.619], [4.292, 3.962, 9.51], [7.643, 7.976, 5.697], [10.339, 6.177, 9.198], [6.54, 6.491, 7.495], [8.519, 3.264, 5.327], [4.4, 10.372, 10.242], [6.17, 2.246, 14.301], [5.299, 6.483, 8.507], [2.772, 0.63, 7.298], [0.579, 0.656, 16.442], [5.222, 1.21, 10.643], [7.267, 3.893, 7.549], [9.726, 9.904, 8.768], [1.521, 4.101, 10.776], [4.418, 3.445, 7.998], [9.18, 8.419, 6.124], [9.658, 9.838, 5.448], [4.358, 3.107, 6.428], [4.987, 6.878, 5.416], [2.139, 1.494, 8.526], [6.054, 5.96, 13.53], [1.559, 10.446, 6.456], [0.847, 8.947, 12.019], [0.732, 6.16, 6.188], [6.57, 6.749, 5.907], [5.106, 7.973, 9.169], [3.713, 6.039, 6.079], [9.44, 8.628, 7.742], [3.912, 6.239, 7.683], [4.492, 2.658, 10.459], [3.986, 9.139, 9.313], [8.668, 1.867, 14.325], [8.556, 4.02, 8.504], [9.779, 0.637, 7.692], [1.376, 8.336, 16.017], [1.993, 4.14, 12.307], [2.232, 6.563, 5.686], [0.818, 2.657, 10.354], [5.323, 5.255, 9.595], [8.131, 1.446, 11.833], [8.477, 2.917, 9.695], [6.81, 8.775, 14.317], [7.074, 5.351, 5.256], [8.817, 5.601, 8.827], [7.186, 4.828, 13.2], [9.993, 3.36, 6.019], [0.415, 5.212, 10.345], [2.146, 0.759, 11.404], [3.708, 4.437, 5.731], [0.686, 10.129, 9.616], [3.584, 1.677, 6.339], [6.041, 8.041, 18.442], [7.146, 3.866, 5.925], [2.781, 4.434, 9.805], [2.63, 8.442, 9.936], [8.672, 10.477, 9.816], [1.143, 8.678, 10.51], [5.812, 2.971, 5.694], [0.661, 2.357, 19.13], [0.398, 6.244, 23.33], [7.401, 6.244, 23.322], [3.901, -0.375, 21.852], [5.65, 2.289, 22.952], [7.4, -0.373, 21.854], [5.65, 3.76, 21.56], [9.152, 6.288, 21.367], [9.149, 2.289, 22.959], [3.884, 9.358, 16.19], [4.113, 8.967, 18.256], [7.319, 2.522, 19.549], [0.28, 9.188, 17.667], [5.652, 6.288, 21.367], [9.151, 3.76, 21.568], [3.866, 3.625, 18.056], [5.458, 5.071, 17.707], [3.925, 4.997, 19.732], [7.438, 9.29, 17.513], [7.401, 4.875, 21.849], [7.396, 3.437, 23.38], [0.395, 5.163, 19.744], [0.401, 4.877, 21.855], [7.378, 3.923, 18.025], [3.827, 2.331, 19.513], [0.662, 7.448, 18.747], [0.248, 3.905, 17.898], [2.164, 0.97, 19.266], [2.197, 9.763, 18.176], [9.054, 2.757, 17.856], [2.147, 1.04, 21.37], [2.149, 9.013, 21.568], [9.139, 1.3, 19.29], [0.317, -0.111, 19.701], [9.464, 9.036, 15.964], [0.398, -0.373, 21.855], [5.652, 1.037, 21.369], [5.457, 6.406, 19.323], [2.146, 6.291, 21.371], [5.935, 5.908, 15.163], [3.9, 4.876, 21.851], [2.445, 1.444, 14.615], [3.902, 6.242, 23.325], [8.815, 8.033, 18.478], [9.149, 9.011, 21.563], [3.901, 3.434, 23.378], [5.57, -0.088, 17.768], [5.651, 9.009, 21.563], [5.717, 1.26, 19.305], [7.404, -0.044, 19.661], [7.344, 5.395, 19.603], [0.4, 0.994, 23.33], [7.429, 0.436, 16.098], [2.271, 6.337, 19.244], [2.15, 2.289, 22.955], [9.144, 0.044, 17.755], [7.399, 8.686, 23.38], [0.397, 8.687, 23.381], [2.15, 4.724, 17.943], [9.211, 5.308, 17.828], [2.764, 5.306, 13.757], [2.149, 7.539, 22.956], [3.901, 8.684, 23.379], [0.4, 3.437, 23.382], [5.624, 2.564, 17.602], [7.4, 0.994, 23.329], [3.633, 6.961, 17.612], [3.899, 0.992, 23.324], [2.15, 3.762, 21.566], [9.15, 1.04, 21.373], [5.651, 7.538, 22.952], [9.149, 7.538, 22.953], [0.841, 3.223, 16.085], [0.159, 0.113, 13.936], [6.596, 7.505, 13.298], [9.412, 6.481, 19.231], [1.754, 0.255, 13.25], [2.838, 1.883, 17.187], [0.026, 8.218, 14.041], [9.198, 0.386, 15.573], [4.011, -0.122, 19.776], [3.802, 7.644, 19.851], [4.478, 5.952, 16.169], [1.192, 6.401, 13.779], [7.605, 4.003, 16.037], [5.036, 0.906, 15.786], [3.498, 7.05, 14.926], [6.855, 8.326, 15.861], [7.11, 0.837, 13.283], [4.579, 5.646, 12.912], [5.759, 10.012, 14.131], [3.545, 4.511, 15.574], [8.15, 9.633, 13.781], [2.546, 9.242, 13.904], [7.582, 3.415, 14.412]]}, "run_times": ["melt and quench of 2 cells with the learned potential PET-MAD, 64 runs (167 atoms): 2,162 to 5,588 s each on 4 vCPUs (AMD EPYC, Intel Xeon).", "r²SCAN relaxation in VASP, 128 runs (167 atoms): 905 to 18,581 s each on 16 vCPUs (AMD EPYC, Intel Xeon).", "HSE06 single point in VASP, 4 runs (167 atoms): 1,545 to 2,309 s each on 16 vCPUs (AMD EPYC)."]}